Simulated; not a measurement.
{"material": "amorphous Si₅₄Al₄₆ oxide", "nominal_atomic_percent": {"Al": 16.61, "O": 63.9, "Si": 19.49}, "how_its_cells_were_made": "The learned potential PET-MAD-S 1.6 cooled 6 melts of about 97 atoms (starting temperature 3800 to 4200 K) at 84 to 92 K/ps, with its pressure corrected to DFT's, to 45% of their starting temperature, and then to 300 K in a few ps. VASP, in r²SCAN+rVV10 without spin, then relaxed each glass's atoms and volume at 0 K. Springs kept the hot anions from pairing. So fast a quench leaves more disorder than a real glass has, and the composition may really crystallise or unmix.", "cell": "Number 1 of 6. One cell's values scatter about the glass's.", "atoms_in_the_cell": {"Al": 16, "O": 62, "Si": 19}, "structure": {"method": "A learned potential's quench, last relaxed in r²SCAN+rVV10 by our DFT code.", "cubic_cell_side_angstrom": 10.754, "positions_angstrom": {"Al": [[1.73, 3.29, 9.17], [5.52, 9.05, 1.66], [2.49, 1.52, 3.93], [8.59, 9.68, 2.2], [6.65, 4.45, 7.2], [5.19, 6.09, 5.49], [9.96, 3.74, 10.63], [9.89, 3.21, 4.04], [7.71, 4.23, 2.11], [2.13, 6.2, 7.9], [2.66, 6.79, 4.87], [5.02, 1.1, 5.9], [3.78, 3.76, 5.51], [10.31, 1.01, 8.35], [7.95, 5.93, 9.83], [10.46, 5.96, 9.05]], "O": [[0.07, 3.22, 2.55], [5.86, 7.2, 1.78], [4.62, 1.19, 9.97], [10.74, 4.28, 5.49], [4.68, 5.54, 0.06], [9.91, 6.04, 7.37], [4.16, 9.22, 2.62], [6.1, 6.97, 4.36], [5.34, 4.35, 6.04], [6.47, 0.01, 8.54], [0.12, 6.55, 2.52], [0.25, 2.5, 7.59], [6.73, 1.21, 5.64], [2.5, 2.24, 2.33], [2.39, 3.71, 6.63], [1.21, 4.94, 8.74], [7.08, 1.34, 10.67], [2.15, 7.95, 3.75], [2.66, 9.19, 7.27], [1.5, 6.32, 6.17], [0.96, 3.1, 0.08], [6.06, 4.5, 8.85], [3.98, 7.49, 5.85], [5.96, 4.52, 2.31], [4.61, 1.93, 7.4], [7.63, 8.78, 7.23], [9.29, 7.19, 9.67], [9.66, 1.76, 9.92], [3.62, 5.34, 4.65], [7.86, 3.26, 6.93], [10.0, 6.83, 4.89], [8.8, 9.86, 9.29], [9.26, 1.95, 5.07], [6.53, 6.31, 6.83], [0.44, 10.27, 8.2], [10.73, 9.04, 0.05], [10.69, 5.44, 0.21], [3.96, 2.13, 4.82], [8.3, 6.8, 2.92], [5.75, 9.81, 0.19], [1.77, 9.65, 1.75], [2.34, 9.38, 9.89], [6.81, 7.1, 9.26], [8.64, 3.12, 0.96], [9.74, 8.93, 3.25], [2.0, 4.83, 1.74], [6.93, 9.14, 2.87], [7.39, 5.45, 0.66], [8.29, 8.67, 0.81], [4.65, 10.17, 5.86], [2.42, 10.59, 4.07], [8.73, 0.69, 7.33], [2.29, 1.66, 8.83], [1.85, 7.24, 0.64], [1.16, 2.17, 4.91], [8.91, 0.53, 1.62], [1.13, 7.53, 8.55], [8.52, 4.13, 3.58], [3.79, 5.95, 8.3], [5.15, 8.44, 7.83], [9.09, 4.66, 9.37], [3.63, 3.58, 9.35]], "Si": [[2.64, 9.35, 3.1], [1.57, 9.16, 8.46], [9.26, 8.67, 10.32], [9.78, 7.34, 3.38], [4.13, 8.92, 6.68], [1.53, 8.83, 0.42], [1.45, 3.27, 1.73], [7.86, 10.17, 8.01], [8.08, 1.88, 6.13], [5.82, 5.64, 1.18], [6.88, 7.5, 3.14], [4.58, 4.96, 9.3], [5.98, 0.35, 10.05], [3.86, 1.96, 8.8], [10.64, 5.88, 5.99], [1.01, 6.03, 1.29], [0.96, 3.05, 6.22], [6.55, 7.65, 7.79], [8.59, 1.54, 0.43]]}}, "density": {"method": "The volume that VASP's r²SCAN+rVV10 gave after the learned potential's quench.", "known_error": "It was 4% from the measured density (root mean square) in 45 oxide glasses and dense films.", "g_per_cm3": 2.61}, "thermal_conductivity": {"method": "Calculated by the harmonic theory of Allen and Feldman, in r²SCAN+rVV10 without spin, by our plane-wave PAW DFT code. That relaxed the cell's atoms again at its volume, to 0.003 eV/Å, and found its force constants by perturbation theory, at 500 eV and Γ. They were interpolated to 4×4×4 wavevectors, with the long-ranged forces of the Born charges. A mode's diffusivity sums its couplings to the others by the heat flux, and we gave that sum's delta function a Gaussian's standard deviation of 1.5 meV, which is four spacings of the lower half of the modes. The modes have Bose–Einstein statistics, and the structure is frozen at every temperature. Anharmonicity, the long free paths of sound waves, any electrons' heat and a film's interfaces are left out.", "known_error": "It usually reads low, and it failed its check on films. For about 55 bulk oxide glasses at room temperature, it gave a median 0.8 of the measured value, and 0.65 to 1.1 for eight in ten. About a quarter of those were measured as diffusivities, which we multiplied by our own heat capacities. For 19 oxide and nitride films the median was 0.8 too, but that range was 0.5 to 1.6, and it predicted the changes between one laboratory's films no better than assuming none. In–Zn and In–Ga–Zn oxides read 0.45 to 0.75, and no oxide of Hf or Zr could be checked. Other temperatures are nearly unchecked, and the cold values can be much lower still, as Si₃N₄'s was at 100 K.", "at_300_k_w_per_m_k": 1.03, "along_x_y_and_z_at_300_k_w_per_m_k": [1.01, 1.1, 0.965], "by_temperature_w_per_m_k": {"100 K": 0.468, "150 K": 0.68, "200 K": 0.832, "250 K": 0.944, "300 K": 1.03, "400 K": 1.14, "500 K": 1.2, "600 K": 1.25}}, "dielectric_response": {"method": "Perturbation theory in r²SCAN+rVV10 by our DFT code, on a shifted 2×2×2 mesh, with the ions' part from the harmonic modes at Γ. One soft mode can dominate that part in a cell.", "known_error": "These weren't themselves checked against measurements. In 356 oxide cells both constants were a median 2% above those of a method in VASP, whose static constant erred by about 25% against measured oxides. That one was 1.6 to 1.8 times too high for five of nine films with much La or Zr, and only 0.4 to 0.6 of the four highest measured constants, those of Nb₂O₅, SrTa₂O₆, LaLuO₃ and a bismuth borate.", "electronic_dielectric_constant": 2.42, "static_dielectric_constant": 6.1, "mean_born_charges_e": {"Al": 2.75, "O": -1.67, "Si": 3.15}}, "run_times": ["r²SCAN+rVV10 relaxation, perturbation theory with a field and Allen–Feldman sums in our DFT code (97 atoms): 393 s on 16 vCPUs (AMD EPYC)."]}